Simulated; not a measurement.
{"material": "amorphous SiO₂/largely crystalline HfO₂ with an oxide layer of 75% Sm and 25% Al", "family": "dipole layers between amorphous silica and largely crystalline hafnia", "design": {"dopant": "Sm", "codopant": "Al", "share": 25}, "added_cations_1e14_per_cm2": {"Al": 1.81, "Sm": 5.44}, "method": "Learned potentials made this structure. NEP89 quenched the two films, and PET-MAD relaxed them, and then, with every mass set to 25 u, melted the middle of the stack at 5000 K, held it at 3200 K for 4.5 ps, cooled it to 1400 K in 9 ps and then to 100 K, and relaxed it. r²SCAN in our DFT code at 500 eV (PAW, Γ point, dipole correction) then relaxed it for up to 12 steps, towards 0.12 eV/Å. Atoms tagged 0 stayed where the potentials put them, and those tagged 2 moved as one body. The undoped stacks' and crystalline oxides' values were calculated beforehand in our DFT code, with the same PAW files. A threshold shift is the vacuum step of a blank, which is the same stack with a layer of HfO₂, less this stack's. The learned potential is poor for open 4f shells, so it melted Y in place of Sm, and only the DFT relaxation tells the two apart. There Sm is trivalent, with its 4f electrons held in the core, so their levels are left out of the gap.", "check_against_measurements": "This method missed its check: for six elements, differences between mean shifts were 0.32 V off, where 0.25 was allowed and predicting no change gives 0.44. That supports a large change's direction, and not its size. The other quantities are unchecked. Measured with Al alone, in other stacks: +40 mV for each 10¹⁴/cm² (Suarez-Segovia et al., IEEE Electron Device Letters), and +0.12 V for 0.56 nm of its oxide (Zheng et al., IEEE Transactions on Electron Devices, 2022). No measured shift was compared for Sm.", "limits": "There is no silicon channel, gate metal or fixed charge, and the layer was put at the interface by hand. The potentials have no explicit long-range electrostatics. PET-MAD's energies favour large dipoles more than r²SCAN's do, so it probably exaggerates differences between layers. The slab's free faces can set its gap. The melt's height is fixed by an assumed volume for each oxide, which the added thickness mostly repeats.", "note": "This is one small glass. Its step scatters from glass to glass by 0.6 to 1.2 V, depending on the layer, so only the mean of many is a prediction. A state's shares are as our DFT code divides it among the atoms, and another division would give other shares.", "caution": "Some of these results are doubtful; see the notes after them.", "zero_of_the_shifts": "The blank only adds HfO₂ to HfO₂, which should shift nothing, yet its vacuum step lies 0.26 ± 0.05 V from that of the stack with no layer, for an unknown cause. So the zero of these shifts is unsure by about that much, and those from the blank were mostly more negative than the measured ones.", "threshold_shift_of_all_cells_V": {"mean": -0.41, "standard_error": 0.08, "cells": 128, "mean_from_the_stack_with_no_layer": -0.145}, "r2SCAN": {"vacuum_step_hafnia_less_silica_eV": -1.194, "slab_gap_eV": 4.148, "highest_filled_state_shares": {"O": 0.95, "Si": 0.0, "Hf": 0.03, "Sm": 0.01, "Al": 0.01}, "lowest_empty_state_shares": {"O": 0.4, "Si": 0.0, "Hf": 0.6, "Sm": 0.0, "Al": 0.0}, "threshold_shift_V": -0.188, "largest_force_left_eV_per_angstrom": 0.038, "dopants": {"Al": {"effective_coordination_number": 4.69, "oxygen_bond_angstrom": 1.841, "share_of_its_oxygens_on_Si": 0.1, "share_of_its_oxygens_on_Hf": 0.9}, "Sm": {"effective_coordination_number": 5.13, "oxygen_bond_angstrom": 2.332, "share_of_its_oxygens_on_Si": 0.54, "share_of_its_oxygens_on_Hf": 0.62}}, "Si_O_Si_bridges": 41, "oxygens_on_one_Si": 14, "O_O_bonds": 0}, "structure_from_the_learned_potentials": {"cell_angstrom": [10.5, 10.5, 29.0], "elements": "O O O O O O O O Si O Si O O O Si O Si O O Si O Si O O Si Si Si O O O Si O O O Si O Si O O O Si O O O O O O O O Si Si Si Si O Si O O O O Si O O Si O Si O Si O O O Si Si Hf O O Hf Hf O O O O Hf O O O O O Hf O Hf O O O O Hf O O Hf O Hf O Hf O O O O O O Hf O O O O Hf Hf Hf O Hf O O Hf O O O Hf O Hf O O O Hf Hf O O Hf O Hf O O O Hf O Hf O O Sm Al O O Sm Al O O O O Sm Sm O O O Sm O Sm O", "tags": "00101010110110110010100000011110010101010110100010100010111100111010101121212222121221211112112121121212221122221211212211212212212211211112121111111111111111111111", "positions_angstrom": [[5.346, 7.885, 5.453], [6.791, 5.822, 5.854], [8.055, 10.23, 10.289], [0.037, 2.566, 6.669], [5.996, 5.975, 12.125], [3.437, 4.273, 8.088], [7.606, 3.744, 12.29], [1.665, 0.792, 5.701], [2.775, 7.486, 10.485], [6.841, 2.031, 10.006], [1.586, 2.216, 6.463], [7.452, 5.132, 10.039], [10.025, 8.36, 13.186], [2.336, 8.826, 7.199], [8.063, 1.087, 9.376], [4.41, 4.197, 12.818], [7.77, 0.373, 6.302], [4.191, 5.452, 5.829], [3.497, 6.117, 11.111], [1.474, 7.513, 7.676], [10.102, 2.926, 11.788], [8.383, 5.905, 6.123], [7.542, 0.557, 7.897], [5.347, 9.317, 7.649], [9.937, 8.491, 5.913], [5.214, 8.133, 8.764], [2.143, 9.734, 5.838], [4.446, 1.957, 14.414], [3.703, 6.497, 13.752], [3.922, 8.288, 9.677], [10.466, 3.03, 10.184], [5.153, 6.782, 7.848], [8.458, 3.424, 7.988], [4.825, 1.763, 12.035], [2.932, 2.97, 8.903], [5.394, 10.457, 10.443], [5.375, 6.476, 6.251], [6.66, 9.248, 12.359], [8.534, 5.994, 7.748], [0.3, 5.977, 13.837], [9.028, 3.075, 6.49], [8.208, 1.128, 12.847], [9.927, 4.478, 9.644], [8.937, 9.77, 6.002], [8.625, 6.17, 12.244], [9.098, 7.178, 5.376], [3.725, 9.862, 5.397], [1.899, 6.135, 6.896], [9.556, 1.766, 9.57], [8.52, 4.809, 8.858], [6.693, 9.477, 10.752], [2.922, 4.879, 6.657], [5.168, 9.394, 6.021], [10.449, 7.977, 7.367], [10.108, 0.443, 17.764], [0.84, 8.941, 5.134], [6.478, 8.185, 9.794], [2.304, 2.648, 12.968], [1.591, 3.081, 9.906], [3.882, 2.713, 13.071], [6.382, 10.398, 5.588], [2.355, 1.893, 7.849], [9.444, 6.854, 13.482], [4.224, 2.348, 9.626], [8.739, 2.633, 12.716], [8.192, 1.866, 5.793], [5.342, 1.58, 10.482], [2.261, 3.598, 5.865], [1.684, 7.205, 9.274], [8.988, 4.465, 5.638], [7.398, 5.254, 11.686], [4.388, 5.766, 12.447], [4.018, 2.431, 23.441], [9.547, 0.882, 16.299], [2.729, 4.184, 23.811], [3.593, 2.273, 16.322], [1.352, 4.182, 22.341], [0.23, 9.433, 22.045], [8.01, 5.926, 21.85], [8.004, 9.428, 21.85], [4.03, 4.303, 20.147], [4.014, 9.431, 23.442], [9.159, 9.744, 18.304], [5.483, 5.932, 22.043], [5.168, 7.681, 23.862], [6.923, 4.168, 20.198], [2.756, 9.431, 21.858], [8.659, 2.838, 16.154], [2.406, 2.72, 18.111], [2.592, 9.68, 19.573], [8.371, 7.219, 14.672], [7.974, 7.68, 23.803], [2.602, 4.011, 15.533], [4.008, 6.001, 18.265], [1.351, 7.684, 22.343], [7.521, 2.569, 17.83], [2.723, 0.681, 23.813], [3.283, 2.346, 19.892], [6.335, 9.557, 18.281], [4.02, 5.931, 23.439], [7.075, 0.74, 20.062], [6.603, 4.182, 22.336], [9.353, 2.953, 14.19], [10.415, 7.684, 23.866], [5.17, 4.181, 23.864], [2.726, 7.684, 23.814], [4.905, 0.794, 17.013], [1.553, 4.066, 20.234], [9.263, 9.431, 23.434], [2.76, 5.935, 21.858], [0.232, 2.433, 22.045], [5.479, 9.433, 22.046], [4.185, 0.348, 19.772], [9.265, 2.432, 23.435], [5.402, 4.409, 18.647], [0.606, 3.762, 18.389], [5.166, 0.682, 23.866], [2.657, 5.803, 19.7], [7.973, 0.684, 23.799], [10.413, 0.682, 23.863], [7.507, 6.258, 16.281], [9.321, 7.699, 19.838], [7.976, 4.184, 23.812], [6.79, 7.571, 20.237], [6.596, 0.683, 22.334], [8.007, 2.44, 21.851], [7.824, 9.202, 19.715], [0.235, 5.934, 22.05], [10.417, 4.18, 23.865], [1.695, 0.804, 20.256], [1.349, 0.682, 22.341], [9.264, 5.93, 23.437], [7.596, 4.449, 15.652], [9.389, 4.283, 19.432], [6.599, 7.683, 22.333], [4.913, 3.975, 16.749], [5.233, 9.2, 16.584], [5.132, 2.421, 19.013], [9.021, 6.587, 17.529], [2.758, 2.429, 21.859], [8.201, 6.037, 19.627], [5.48, 2.433, 22.045], [8.186, 2.597, 19.665], [3.397, 9.11, 17.696], [5.693, 7.236, 16.151], [8.291, 9.692, 13.837], [2.29, 9.729, 16.357], [6.446, 9.896, 15.05], [1.853, 7.762, 19.98], [4.966, 10.368, 13.591], [5.625, 0.728, 18.71], [1.29, 8.3, 15.923], [2.233, 0.93, 15.901], [2.248, 8.32, 11.741], [10.012, 1.796, 18.737], [1.765, 7.816, 13.78], [3.883, 5.719, 16.048], [3.681, 9.314, 15.028], [6.816, 5.76, 18.192], [1.243, 5.691, 18.212], [0.928, 3.782, 14.226], [10.354, 3.711, 16.52], [0.228, 7.756, 17.986], [1.065, 10.101, 17.915]]}, "structure_after_r2SCAN": {"cell_angstrom": [10.5, 10.5, 29.0], "elements": "O O O O O O O O Si O Si O O O Si O Si O O Si O Si O O Si Si Si O O O Si O O O Si O Si O O O Si O O O O O O O O Si Si Si Si O Si O O O O Si O O Si O Si O Si O O O Si Si Hf O O Hf Hf O O O O Hf O O O O O Hf O Hf O O O O Hf O O Hf O Hf O Hf O O O O O O Hf O O O O Hf Hf Hf O Hf O O Hf O O O Hf O Hf O O O Hf Hf O O Hf O Hf O O O Hf O Hf O O Sm Al O O Sm Al O O O O Sm Sm O O O Sm O Sm O", "tags": "00101010110110110010100000011110010101010110100010100010111100111010101121212222121221211112112121121212221122221211212211212212212211211112121111111111111111111111", "positions_angstrom": [[5.346, 7.885, 5.453], [6.791, 5.822, 5.854], [8.15, 10.204, 10.21], [0.037, 2.566, 6.669], [5.947, 6.044, 12.019], [3.437, 4.273, 8.088], [7.559, 3.839, 12.241], [1.665, 0.792, 5.701], [2.758, 7.617, 10.444], [6.901, 2.041, 9.933], [1.586, 2.216, 6.463], [7.409, 5.137, 9.98], [10.047, 8.415, 12.958], [2.336, 8.826, 7.199], [8.123, 1.083, 9.346], [4.312, 4.264, 12.662], [7.77, 0.373, 6.302], [4.191, 5.452, 5.829], [3.402, 6.236, 11.097], [1.474, 7.513, 7.676], [10.073, 2.984, 11.744], [8.383, 5.905, 6.123], [7.542, 0.557, 7.897], [5.347, 9.317, 7.649], [9.937, 8.491, 5.913], [5.214, 8.133, 8.764], [2.143, 9.734, 5.838], [4.523, 2.034, 14.27], [3.745, 6.583, 13.682], [3.922, 8.36, 9.63], [10.48, 3.051, 10.149], [5.153, 6.782, 7.848], [8.458, 3.424, 7.988], [4.922, 1.872, 11.92], [2.932, 2.97, 8.903], [5.5, 10.459, 10.504], [5.375, 6.476, 6.251], [6.834, 9.176, 12.305], [8.534, 5.994, 7.748], [0.275, 6.028, 13.654], [9.028, 3.075, 6.49], [8.084, 1.202, 12.606], [9.933, 4.501, 9.626], [8.937, 9.77, 6.002], [8.581, 6.258, 12.109], [9.098, 7.178, 5.376], [3.725, 9.862, 5.397], [1.899, 6.135, 6.896], [9.611, 1.772, 9.529], [8.52, 4.809, 8.858], [6.815, 9.446, 10.72], [2.922, 4.879, 6.657], [5.168, 9.394, 6.021], [10.449, 7.977, 7.367], [10.178, 0.556, 17.546], [0.84, 8.941, 5.134], [6.5, 8.173, 9.76], [2.358, 2.535, 12.765], [1.603, 3.118, 9.895], [3.917, 2.745, 12.93], [6.382, 10.398, 5.588], [2.355, 1.893, 7.849], [9.443, 6.939, 13.31], [4.251, 2.295, 9.538], [8.653, 2.685, 12.599], [8.192, 1.866, 5.793], [5.41, 1.589, 10.398], [2.261, 3.598, 5.865], [1.662, 7.257, 9.275], [8.988, 4.465, 5.638], [7.352, 5.33, 11.608], [4.357, 5.838, 12.373], [4.163, 2.546, 23.251], [9.557, 0.954, 16.083], [2.874, 4.299, 23.621], [3.648, 2.367, 16.129], [1.498, 4.298, 22.151], [0.376, 9.548, 21.854], [8.156, 6.041, 21.66], [8.15, 9.543, 21.66], [4.129, 4.361, 19.983], [4.16, 9.546, 23.252], [9.24, 9.862, 18.108], [5.629, 6.047, 21.853], [5.314, 7.796, 23.672], [7.066, 4.281, 20.03], [2.902, 9.546, 21.668], [8.694, 2.971, 16.038], [2.482, 2.798, 17.935], [2.683, 9.782, 19.397], [8.442, 7.338, 14.546], [8.12, 7.795, 23.612], [2.645, 4.044, 15.319], [4.257, 6.181, 18.255], [1.497, 7.799, 22.153], [7.551, 2.731, 17.706], [2.869, 0.796, 23.623], [3.384, 2.422, 19.7], [6.416, 9.659, 18.101], [4.166, 6.046, 23.249], [7.198, 0.854, 19.875], [6.749, 4.298, 22.146], [9.275, 2.895, 14.082], [10.56, 7.799, 23.676], [5.316, 4.297, 23.674], [2.872, 7.799, 23.624], [4.935, 0.884, 16.871], [1.64, 4.219, 20.028], [9.408, 9.546, 23.244], [2.906, 6.05, 21.668], [0.378, 2.549, 21.855], [5.624, 9.549, 21.856], [4.28, 0.423, 19.583], [9.41, 2.548, 23.244], [5.53, 4.482, 18.503], [0.744, 3.903, 18.164], [5.312, 0.798, 23.676], [2.821, 5.91, 19.546], [8.119, 0.799, 23.609], [10.559, 0.797, 23.673], [7.547, 6.365, 16.126], [9.415, 7.818, 19.669], [8.121, 4.3, 23.622], [6.897, 7.682, 20.041], [6.742, 0.798, 22.144], [8.152, 2.555, 21.661], [7.918, 9.316, 19.524], [0.381, 6.049, 21.86], [10.563, 4.296, 23.675], [1.794, 0.914, 20.069], [1.495, 0.798, 22.151], [9.41, 6.045, 23.247], [7.657, 4.564, 15.482], [9.526, 4.407, 19.222], [6.744, 7.798, 22.143], [4.897, 4.093, 16.645], [5.267, 9.291, 16.422], [5.239, 2.496, 18.876], [9.105, 6.664, 17.354], [2.904, 2.544, 21.669], [8.314, 6.148, 19.433], [5.626, 2.549, 21.855], [8.328, 2.717, 19.497], [3.402, 9.166, 17.517], [5.74, 7.34, 16.022], [8.465, 9.864, 13.862], [2.331, 9.883, 16.18], [6.47, 9.978, 14.919], [1.955, 7.848, 19.827], [5.011, 10.351, 13.318], [5.722, 0.822, 18.533], [1.237, 8.534, 15.731], [2.244, 1.067, 15.699], [2.334, 8.596, 11.626], [10.086, 1.929, 18.486], [1.778, 7.912, 13.634], [3.761, 5.88, 16.036], [3.702, 9.386, 14.901], [6.929, 5.827, 18.016], [1.576, 5.764, 17.864], [0.927, 3.766, 13.987], [10.41, 3.824, 16.329], [0.357, 7.864, 17.808], [1.145, 10.274, 17.733]]}, "notes_on_the_results": {"known_limit": "Where our DFT code holds a lanthanide's 4f shell in the core, it uses pslibrary's PAW files with an added f projector. That projector was set by agreement with VASP, so a repeat in VASP isn't wholly independent. "}, "run_times": ["melt and quench of 2 cells with the learned potential PET-MAD, 64 runs (164 atoms): 2,030 to 4,439 s each on 4 vCPUs (AMD EPYC, Intel Xeon).", "r²SCAN relaxation in our DFT code, 128 runs (164 atoms): 111 to 1,265 s each on 16 vCPUs (AMD EPYC, Intel Xeon).", "HSE06 single point in our DFT code, 4 runs (164 atoms): 467 to 897 s each on 16 vCPUs (AMD EPYC, Intel Xeon)."]}